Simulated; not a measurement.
{"material": "amorphous Co₇₀B₁₆W₁₄", "nominal_atomic_percent": {"B": 16.0, "Co": 70.0, "W": 14.0}, "how_its_cells_were_made": "The learned potential PET-OMat-S 1.0 cooled 4 melts of about 100 atoms (starting temperature 3500 to 4100 K) at 97 to 110 K/ps, with its pressure corrected to DFT's, to 45% of their starting temperature, and then to 300 K in a few ps. VASP, in r²SCAN at one k-point, with collinear spin from a ferromagnetic start, then relaxed each glass's atoms and volume at 0 K. So fast a quench leaves more disorder than a real glass has, and the composition may really crystallise or unmix.", "cell": "Number 3 of 4. One cell's values scatter about the glass's.", "atoms_in_the_cell": {"B": 16, "Co": 70, "W": 14}, "structure": {"method": "A learned potential's quench, relaxed in r²SCAN by VASP.", "cubic_cell_side_angstrom": 10.222, "positions_angstrom": {"B": [[1.99, 0.22, 7.19], [5.66, 7.69, 7.53], [2.88, 6.96, 2.53], [4.11, 7.05, 5.57], [3.44, 5.26, 0.2], [4.76, 8.16, 0.29], [9.71, 5.76, 5.07], [9.66, 5.06, 9.07], [5.63, 4.95, 2.64], [4.0, 1.61, 9.33], [9.68, 0.22, 0.42], [9.55, 8.54, 7.33], [3.92, 1.82, 4.48], [1.7, 6.63, 7.7], [6.79, 1.63, 0.8], [5.93, 1.13, 6.98]], "Co": [[0.16, 2.58, 4.04], [7.42, 4.65, 7.84], [5.87, 2.12, 5.29], [0.58, 4.97, 3.21], [0.93, 0.46, 2.09], [4.75, 10.09, 4.66], [7.72, 6.08, 5.46], [1.96, 6.4, 4.21], [9.0, 1.43, 6.12], [7.71, 10.02, 7.57], [4.9, 4.28, 0.89], [4.77, 2.12, 0.95], [2.64, 0.98, 0.48], [0.68, 7.29, 5.92], [9.57, 3.41, 1.98], [9.49, 5.94, 7.25], [9.51, 8.85, 1.87], [8.3, 1.37, 9.6], [2.06, 0.76, 4.36], [0.44, 9.68, 6.0], [8.77, 1.29, 1.94], [9.85, 3.1, 8.07], [5.03, 10.13, 0.71], [4.7, 6.64, 1.67], [1.07, 1.88, 6.14], [8.06, 6.19, 9.44], [5.25, 9.51, 7.0], [3.7, 1.22, 6.44], [7.37, 9.9, 0.91], [7.07, 0.06, 5.3], [4.28, 3.69, 5.57], [2.76, 5.59, 6.21], [6.43, 4.27, 4.42], [0.27, 6.86, 9.42], [2.53, 3.4, 7.03], [3.72, 7.42, 7.54], [8.53, 4.77, 3.57], [6.57, 3.23, 9.79], [7.64, 8.86, 3.32], [8.57, 3.82, 5.88], [7.99, 2.31, 4.11], [2.34, 3.71, 4.42], [4.56, 3.24, 3.16], [2.11, 1.7, 8.46], [5.5, 8.83, 2.6], [1.03, 9.2, 0.07], [6.23, 8.77, 9.18], [2.94, 3.32, 9.98], [6.77, 6.56, 3.26], [4.38, 5.69, 4.08], [5.93, 0.91, 9.0], [8.7, 3.76, 10.15], [0.64, 4.36, 5.88], [9.53, 7.24, 3.71], [3.83, 8.02, 3.84], [7.56, 7.41, 7.47], [3.59, 5.12, 8.42], [6.98, 3.26, 2.12], [7.03, 7.65, 1.07], [1.4, 8.53, 7.96], [3.73, 0.84, 2.68], [1.27, 4.84, 8.26], [8.53, 8.45, 5.57], [1.08, 7.14, 1.7], [0.45, 2.06, 0.13], [6.03, 7.91, 5.21], [1.33, 8.7, 3.72], [7.48, 2.34, 7.62], [2.9, 5.0, 2.17], [6.89, 5.31, 1.05]], "W": [[9.11, 6.19, 1.42], [6.21, 1.0, 2.93], [2.83, 8.91, 5.83], [8.81, 8.6, 9.51], [0.99, 4.72, 0.53], [5.46, 5.61, 6.62], [4.98, 3.11, 7.91], [2.04, 2.66, 2.2], [2.98, 8.98, 1.56], [3.51, 9.67, 8.84], [10.19, 0.45, 8.27], [9.54, 0.1, 4.03], [5.51, 6.31, 9.37], [2.67, 7.19, 9.85]]}}, "density": {"method": "The volume that VASP's r²SCAN gave after the learned potential's quench.", "known_error": "Against 31 measured amorphous metals it was 3% high on average, and its root-mean-square error in a change was 9%.", "g_per_cm3": 10.7}}